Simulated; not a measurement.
{"title": "A matched pair for the selective deposition of Mo: MoCl₅, with SiMe₃(NMe₂) as the inhibitor, on O-covered W and on SiO₂", "precursor": "MoCl₅ [molybdenum pentachloride]", "inhibitor": "SiMe₃(NMe₂) [(dimethylamino)trimethylsilane]", "co-reactant": "H₂ [hydrogen]", "series": ["Selective deposition: MoCl₅ [molybdenum pentachloride], after SiMe₃(NMe₂) [(dimethylamino)trimethylsilane], on two surfaces. The first is each member in turn, and the second is amorphous SiO₂ with 4.1 OH per nm²"], "method": "Plane-wave PAW DFT, on periodic slabs. Learned potentials quenched any glass and proposed the poses and paths, and r²SCAN+rVV10 refined the lowest, so it gives the structures, bond lengths and charges. The other functionals' energies are single points on those structures, with hybrids only where the slab has a gap. A lower pose or path may exist, and only a few sorts of first reaction were searched. On a layer those were up to three sorts at what is left of the surface, and one attack on the inhibitor.", "known_errors": "Such calculations failed our test of whether they predict a measured selectivity. A kinetic rule, which we fixed beforehand, turned their energies into a call of growth on one surface, on the other, or with no selectivity. It was right for 22 of 50 published cases (44%), where always saying “no selectivity” is right for 25. Of the 25 selective cases it got 6 and had 3 backwards, and it called 9 of the other 25 selective. Where all the functionals agreed it was right for 19 of 38. On 24 further cases it got 11, as does that same guess. This tests the slabs, the energies and that rule together, and says nothing of any one energy's accuracy. The simpler comparisons of rates that are given here weren't tested themselves, and neither they nor the methods' agreement should be read as a forecast of whether or where a film grows. Each surface is one small, ideal patch, which is taken to stay as it is. A rate is that of the most reactive site that was found, however scarce, so a face with few such sites can seem as reactive as one with many. Steps, grain boundaries, dirt, later reactions, the precursor's decomposition in the gas and the growth of nuclei are left out, so a ratio of first steps' rates isn't a film's selectivity. This method's transition states missed our check against measurements: r²SCAN+rVV10 put 18 of 19, mostly of small molecules on silicon and metals, lower against the gas than experiments do, and was off by 0.38 eV on average (76% of their mean size, or 3.7 decades in a rate at 250 °C), and rev-vdW-DF2 by 0.30 eV (59%). A second check judged r²SCAN+rVV10's mean errors by pass marks that we fixed beforehand. Its measurements are mostly of small molecules, and its desorptions mostly of weakly bound ones, near 200 K. The 55 free-energy barriers to desorption from metals were 22% off, mostly too high, which passes, but is no better than guessing one value for all (rev-vdW-DF2 was 30% off, mostly too low, and misses). Without Au and Ag r²SCAN+rVV10's error is 32%, which would miss. The 31 on bare oxides and graphite were 18% off, which passes (rev-vdW-DF2 was 29% off, and misses). The 20 prefactors of desorption were 1.5 decades off, mostly too high, which only just passes, but is no better than guessing one value for all. The 16 free-energy barriers to a first reaction on metals were 26% off, mostly too low, which misses (rev-vdW-DF2 was 26% off, mostly too low, and misses). The 14 free-energy barriers to a layer's decomposition on metals were 51% off, mostly too high, which misses, and is no better than guessing one value for all (rev-vdW-DF2 was 50% off, and misses). The worst was four times too high, in a perfect layer that left its fragments no free site, and 3 more layers gave no value. The 10 chances that a precursor reacts at a collision were 4.2 decades off, too high in 8, which misses, and is no better than guessing one value for all (rev-vdW-DF2 was 4.0 decades off, too high in 8, and misses). About half of those references are our estimates from the dose that saturates a face, whereas the calculation is for its best site. The 12 chances that H₂ or CH₄ reacts at a collision with a metal were 1.6 decades off, too high in 12, which passes (rev-vdW-DF2 was 1.0 decades off, too high in 10, and passes). The 43 full layers' densities were 27% off, which misses. On metals the outcome was right for 42 of 43 molecules that react on heating, and 18 of 27 that leave whole, which misses. Another 5 of its slowest cases hadn't ended. No rate was checked for a precursor of Mo, Ru or Hf, on a native oxide, or for any precursor on a layer. The SiO₂ slab isn't in its lowest form. The values here count from the slab as it was prepared, unless they say otherwise.", "definitions": "Energies are electronic ones, in eV, with no zero-point term. A binding energy, a top and a reaction energy count from the surface and the molecule apart, and are negative where they lie lower. A reaction's top is its highest saddle, or what stands in for one, and its products may lie higher still. Its barrier is that top above the whole molecule's bound state, as it's given. No barrier was searched between that state and the gas or a path's start, so the desorption barrier is taken as the binding's size. A reaction's values are those of the site where its path was followed, and its product may lie lower at another. A table of the fastest reaction's rates takes each method's own fastest at each temperature. But on a layer each reaction's way in from the gas was followed too, and gives the top where it's the harder step. A layer's loss counts from the intact layer, with any co-reactant apart. It's that of one of the better-held molecules, so a weaker one may go sooner, and the last ones later. A method that has no value for it is given r²SCAN+rVV10's in the fates. Those and the uptakes are a freshly dosed layer's, before any co-reactant. A star marks what is bound to the surface, and ·H a molecule or ligand that has taken up a hydrogen.", "rates": {"about": "Rates are by transition-state theory, from each named method's energies on r²SCAN+rVV10's structures, with a value for each temperature. The spread is the range of the methods' logarithms. rev-vdW-DF2 and optB88-vdW are close kin, so their agreement shows little. Gases are ideal, with their translation, rigid rotation, symmetry number and spin. Calculated vibrations are r²SCAN+rVV10's harmonic ones, of the whole molecule and of the surface's light atoms that it engages. A small imaginary one counts as real, and any under 50 cm⁻¹ is raised to that. Vibrations from the clean face are r²SCAN+rVV10's harmonic ones for the same sort of state without the inhibitor, so they leave out any entropy that crowding takes. Estimated vibrations come from a rule of ours, which turns a gas's rigid motions into soft vibrations and is fitted to calculated ones, so their prefactors are only typical ones. On 919 calculated states, most of them outside that fit, it misses the free energy's thermal part by 12% on average (about 13-fold in a rate at 280 °C), and by far more with bulky ligands, so it's shifted to match a like calculated state where there is one. Every site is taken to cover 0.2 nm², to match the calculated one, to ignore its neighbours and to trap each molecule that strikes it while it's empty. Desorption follows from that by detailed balance. “At once” marks a constant over kT/h, about 10¹³ s⁻¹, where this theory fails and no spread is given. A reaction's rate is how fast an unreacted site is converted for good, if that were its only reaction. A product can fall back until its by-product leaves, or until a further step uses it up, which is assumed to take a second. Only the time that a site spends unreacted is counted, so a rate can exceed that step's. A reaction with no barrier, whose product lies below the bound molecule, is taken straight from the gas, with no wait as that molecule, so its rate is an upper limit. A layer's group that leaves as a molecule counts as lost only once it's in the gas. An H atom that splits off an arriving molecule on a metal is assumed not to return. The rate includes the wait for a molecule, so it can't exceed the collisions, and methods that all reach that limit may still differ on the barrier. Tunnelling, other conformers and a weakly bound molecule's free gliding are left out, so the spread isn't the whole error. These are single steps on an ideal face, and not rates of growth.", "celsius": [250, 400, 550], "pressures_Pa": {"precursor": 10, "inhibitor": 100, "co-reactant": 100}}, "surfaces": {"O-covered W": {"is": "W(110), with half a layer of O in threefold hollows (2×1)", "work_function_eV": {"r²SCAN+rVV10": 5.13}}, "SiO₂": {"is": "amorphous SiO₂ with 4.1 OH per nm²", "note": "This is one patch of 1.5 nm² of one glass, whose sites differ from each other and from other patches'. It has strained small rings, and hollows about 5 Å deep.", "slab's_band_edges_from_the_vacuum_eV": {"r²SCAN+rVV10": {"highest_filled": -8.15, "lowest_empty": -1.93}, "HSE06-D3(BJ)": {"highest_filled": -9.09, "lowest_empty": -1.75}}}}, "precursor_on_the_clean_surfaces": {"O-covered W": {"cell": "1.13 nm², 72 atoms before the gas, 3×3 k-points and 540 eV", "whole_molecule": {"held_by": "3 bonds between its Cl and the face's W", "shortest_distances_Å": {"its Cl to the face's W": 2.52}, "its_most_stretched_bond": "Mo–Cl, by 20%", "bader_charge_of_the_bound_molecule_e": -0.66, "binding_energy_eV": {"r²SCAN+rVV10": -2.44, "rev-vdW-DF2": -1.87, "optB88-vdW": -1.98, "spread": "0.57 eV (23%)"}, "vibrations": "calculated", "desorption": {"log10_prefactor_per_second_at_400_C": 17.0, "log10_rate_constant_per_second": {"r²SCAN+rVV10": [-5.1, -0.2, 2.9], "rev-vdW-DF2": [0.4, 4.1, 6.4], "optB88-vdW": [-0.7, 3.3, 5.7], "spread": [5.5, 4.3, 3.5]}}}, "fastest_reaction_by_r²SCAN+rVV10_at_400_C": {"equation": "MoCl₅ → MoCl₄* + Cl* (one of its paths)", "doubts": ["Some of these results are doubtful; see the notes after them."], "sort": "a reaction in which its Mo–Cl bond parts", "bader_charge_of_the_gas's_atoms_at_its_end_e": -0.79, "reaction_energy_eV": {"r²SCAN+rVV10": -3.96, "rev-vdW-DF2": -3.19, "optB88-vdW": -3.28, "spread": "0.77 eV (19%)"}, "vibrations": "calculated", "notes_on_the_results": {"doubts": ["No barrier was found on the path to its product, so its rate is an upper limit."]}}, "log10_rate_of_the_fastest_reaction_per_site_per_second": {"r²SCAN+rVV10": [4.1, 4.1, 4.0], "rev-vdW-DF2": [4.1, 4.1, 4.0], "optB88-vdW": [4.1, 4.1, 4.0], "spread": [0.0, 0.0, 0.0]}, "other_reactions": [{"equation": "MoCl₅ → MoCl₄* + Cl* (one of its paths)", "doubts": ["Some of these results are doubtful; see the notes after them."], "r²SCAN+rVV10": {"top_eV": -2.37, "reaction_energy_eV": -3.87}, "notes_on_the_results": {"doubts": ["Its saddle is very loose, or another motion's."]}}]}, "SiO₂": {"cell": "1.45 nm², 101 atoms before the gas, 1×1 k-points and 540 eV", "whole_molecule": {"held_by": "1 bond between its Mo and the face's O and 1 hydrogen bond between its Cl and the face's H", "shortest_distances_Å": {"its Mo to the face's O": 2.28, "its Cl to the face's H": 2.11}, "bader_charge_of_the_bound_molecule_e": -0.04, "binding_energy_eV": {"r²SCAN+rVV10": -1.08, "rev-vdW-DF2": -0.9, "optB88-vdW": -1.18, "HSE06-D3(BJ)": -1.15, "spread": "0.28 eV (26%)"}, "vibrations": "calculated", "desorption": {"log10_prefactor_per_second_at_400_C": 17.6, "log10_rate_constant_per_second": {"r²SCAN+rVV10": [8.3, 10.4, 11.7], "rev-vdW-DF2": [10.0, 11.7, 12.8], "optB88-vdW": [7.4, 9.7, 11.1], "HSE06-D3(BJ)": [7.6, 9.9, 11.3], "spread": [2.6, 2.0, 1.7]}}}, "fastest_reaction_by_r²SCAN+rVV10_at_400_C": {"equation": "O–H* + MoCl₅ → O–MoCl₄* + HCl", "doubts": ["Some of these results are doubtful; see the notes after them."], "sort": "exchange of its Cl with the face's O–H", "lengths_at_its_top_Å": {"O–H, parting": 1.83, "H–Cl, forming": 1.31, "Mo–O, forming": 1.96}, "barrier_eV": {"r²SCAN+rVV10": 0.66, "rev-vdW-DF2": 0.6, "optB88-vdW": 0.56, "HSE06-D3(BJ)": 0.64, "spread": "0.10 eV (15%)"}, "top_eV": {"r²SCAN+rVV10": -0.41, "rev-vdW-DF2": -0.31, "optB88-vdW": -0.62, "HSE06-D3(BJ)": -0.51, "spread": "0.31 eV (76%)"}, "reaction_energy_with_the_by_product_in_the_gas_eV": {"r²SCAN+rVV10": -0.2, "rev-vdW-DF2": -0.15, "optB88-vdW": -0.4, "HSE06-D3(BJ)": -0.35, "spread": "0.25 eV (125%)"}, "the_same_with_the_product_settled_to_a_lower_form_which_the_rates_do_not_use_eV": {"r²SCAN+rVV10": -0.67, "rev-vdW-DF2": -0.5, "optB88-vdW": -0.65, "HSE06-D3(BJ)": -0.72, "spread": "0.22 eV (33%)"}, "desorption_barrier_of_the_by_product_eV": {"r²SCAN+rVV10": 0.34, "rev-vdW-DF2": 0.31, "optB88-vdW": 0.4, "HSE06-D3(BJ)": 0.37, "spread": "0.09 eV (26%)"}, "vibrations": "calculated", "log10_prefactor_per_second_at_400_C": 13.3, "notes_on_the_results": {"doubts": ["Another proposed path, which might be lower, came to nothing in DFT."]}}, "log10_rate_of_the_fastest_reaction_per_site_per_second": {"r²SCAN+rVV10": [3.1, 2.3, 1.8], "rev-vdW-DF2": [2.2, 1.6, 1.2], "optB88-vdW": [4.1, 3.7, 3.1], "HSE06-D3(BJ)": [3.8, 3.0, 2.4], "spread": [1.9, 2.1, 1.9]}, "other_reactions": [{"equation": "MoCl₅ → MoCl₄* + Cl*", "no_result": "DFT followed it, but its top, its product or its rate was unsound, so its values are left out. As calculated it wasn't clearly faster than those that are given, though it might be."}]}}, "inhibitor_on_the_clean_surfaces": {"O-covered W": {"cell": "1.13 nm², 72 atoms before the gas, 3×3 k-points and 540 eV", "whole_molecule": {"held_by": "no bond or hydrogen bond, going by distances", "shortest_distances_Å": {"its H to the face's W": 2.93}, "bader_charge_of_the_bound_molecule_e": 0.07, "binding_energy_eV": {"r²SCAN+rVV10": -0.85, "rev-vdW-DF2": -0.71, "optB88-vdW": -0.89, "spread": "0.18 eV (21%)"}, "vibrations": "calculated", "desorption": {"log10_prefactor_per_second_at_400_C": 17.5, "log10_rate_constant_per_second": {"r²SCAN+rVV10": [10.6, 12.2, 13.1], "rev-vdW-DF2": [12.0, "at once", "at once"], "optB88-vdW": [10.2, 11.9, 12.9], "spread": [1.8, null, null]}}}, "fastest_reaction_by_r²SCAN+rVV10_at_400_C": {"equation": "SiMe₃(NMe₂) → C₅H₁₄NSi* + H*, by C–H scission, on the face's metal atoms", "doubts": ["Some of these results are doubtful; see the notes after them."], "sort": "scission of one of its C–H bonds on the face's metal atoms", "lengths_at_its_top_Å": {"C–H, parting": 2.06}, "bader_charge_of_the_gas's_atoms_at_its_end_e": 0.01, "barrier_eV": {"r²SCAN+rVV10": 0.39, "rev-vdW-DF2": 0.31, "optB88-vdW": 0.38, "spread": "0.08 eV (21%)"}, "top_eV": {"r²SCAN+rVV10": -0.47, "rev-vdW-DF2": -0.4, "optB88-vdW": -0.52, "spread": "0.12 eV (26%)"}, "vibrations": "calculated", "log10_prefactor_per_second_at_400_C": 13.7, "notes_on_the_results": {"doubts": ["By r²SCAN+rVV10 at 400 °C its H could return within a second, so its rate holds only if that H is carried off.", "Another proposed path, which might be lower, came to nothing in DFT.", "Its reaction energy is that of a lower form of the product, to which no way was calculated."]}}, "log10_rate_of_the_fastest_reaction_per_site_per_second": {"r²SCAN+rVV10": [5.1, 4.5, 3.9], "rev-vdW-DF2": [4.8, 4.0, 3.5], "optB88-vdW": [5.3, 4.7, 4.2], "spread": [0.5, 0.7, 0.7]}, "other_reactions": [{"equation": "SiMe₃(NMe₂) → SiMe₃* + NMe₂*", "r²SCAN+rVV10": {"top_eV": -0.2}}]}, "SiO₂": {"cell": "1.45 nm², 101 atoms before the gas, 1×1 k-points and 540 eV", "whole_molecule": {"held_by": "1 hydrogen bond between its N and the face's H", "shortest_distances_Å": {"its N to the face's H": 1.61}, "its_most_stretched_bond": "Si–N, by 3%", "bader_charge_of_the_bound_molecule_e": 0.12, "binding_energy_eV": {"r²SCAN+rVV10": -1.08, "rev-vdW-DF2": -1.06, "optB88-vdW": -1.3, "HSE06-D3(BJ)": -1.18, "ωB97M-V": -1.06, "spread": "0.24 eV (22%)"}, "vibrations": "calculated", "desorption": {"log10_prefactor_per_second_at_400_C": 18.2, "log10_rate_constant_per_second": {"r²SCAN+rVV10": [8.8, 10.9, 12.2], "rev-vdW-DF2": [9.0, 11.1, 12.4], "optB88-vdW": [6.7, 9.3, 10.9], "HSE06-D3(BJ)": [7.9, 10.2, 11.7], "ωB97M-V": [9.1, 11.1, 12.4], "spread": [2.4, 1.8, 1.5]}}}, "fastest_reaction_by_r²SCAN+rVV10_at_400_C": {"equation": "O–H* + SiMe₃(NMe₂) → O–SiMe₃* + HNMe₂", "doubts": ["Some of these results are doubtful; see the notes after them."], "sort": "exchange of its NMe₂ with the face's O–H", "lengths_at_its_top_Å": {"O–H, parting": 2.16, "H–N, forming": 1.02, "Si–O, forming": 1.93}, "barrier_eV": {"r²SCAN+rVV10": 0.45, "rev-vdW-DF2": 0.48, "optB88-vdW": 0.43, "HSE06-D3(BJ)": 0.54, "ωB97M-V": 0.38, "spread": "0.16 eV (36%)"}, "top_eV": {"r²SCAN+rVV10": -0.64, "rev-vdW-DF2": -0.59, "optB88-vdW": -0.87, "HSE06-D3(BJ)": -0.64, "ωB97M-V": -0.68, "spread": "0.28 eV (44%)"}, "reaction_energy_with_the_by_product_in_the_gas_eV": {"r²SCAN+rVV10": -0.99, "rev-vdW-DF2": -0.92, "optB88-vdW": -1.02, "HSE06-D3(BJ)": -1.01, "ωB97M-V": -1.0, "spread": "0.10 eV (10%)"}, "desorption_barrier_of_the_by_product_eV": {"r²SCAN+rVV10": 0.51, "rev-vdW-DF2": 0.47, "optB88-vdW": 0.66, "HSE06-D3(BJ)": 0.54, "ωB97M-V": 0.54, "spread": "0.19 eV (37%)"}, "vibrations": "calculated", "log10_prefactor_per_second_at_400_C": 12.1, "notes_on_the_results": {"doubts": ["An approximate top stands in for its transition state, so its rate is rough.", "Its top is a saddle that a separate search of ours found, and wasn't converged again here."]}}, "log10_rate_of_the_fastest_reaction_per_site_per_second": {"r²SCAN+rVV10": [3.3, 2.4, 1.7], "rev-vdW-DF2": [2.8, 2.0, 1.4], "optB88-vdW": [5.1, 4.1, 3.2], "HSE06-D3(BJ)": [3.3, 2.3, 1.7], "ωB97M-V": [3.7, 2.6, 2.0], "spread": [2.3, 2.1, 1.8]}}}, "inhibitor_layers": {"O-covered W": {"form": "a layer of SiC₃H₉ and C₂H₆N from SiMe₃(NMe₂), held by Si–O bonds (SiMe₃(NMe₂) → SiC₃H₉* + C₂H₆N*)", "doubts": ["Some of these results are doubtful; see the notes after them."], "molecules_in_the_cell": 2, "molecules_per_nm2": 1.2, "height_Å": 3.8, "bonds_to_the_face_of_its_largest_fragment": {"Si–O": {"for_each_molecule": 1.0, "mean_Å": 1.71}}, "share_of_the_face_hidden_from_above": 0.63, "widest_opening_from_above_Å": 3.4, "widest_opening_with_one_missing_Å": 8.9, "energy_of_adding_the_first_eV": {"r²SCAN+rVV10": -1.96, "rev-vdW-DF2": -1.7, "optB88-vdW": -1.84, "spread": "0.26 eV (13%)"}, "loss_by_heat": {"equation": "C₃H₉Si* → CH₃* + C₂H₆Si*", "doubts": ["Only the scission of one of each molecule's Si–C bonds was searched. Its other bonds may part far sooner.", "Some of these results are doubtful; see the notes after them."], "top_eV": {"r²SCAN+rVV10": 1.88, "rev-vdW-DF2": 1.78, "optB88-vdW": 1.88, "spread": "0.10 eV (5%)"}, "reaction_energy_eV": {"r²SCAN+rVV10": 0.58, "rev-vdW-DF2": 0.61, "optB88-vdW": 0.78, "spread": "0.20 eV (34%)"}, "vibrations": "calculated and estimated", "log10_rate_of_crossing_its_top_per_molecule_per_second": {"r²SCAN+rVV10": [-4.9, -1.0, 1.6], "rev-vdW-DF2": [-4.0, -0.3, 2.1], "optB88-vdW": [-4.9, -1.0, 1.6], "spread": [0.9, 0.7, 0.5]}, "notes_on_the_results": {"doubts": ["By r²SCAN+rVV10 at 400 °C its product mostly falls back, so its rate of crossing is an upper limit on its decomposing by this path.", "In C₃H₉Si* → CH₃* + C₂H₆Si* nothing was followed to the gas. Its products lie where the path ended, which may be far above their lowest places. So the molecule may decompose nearly as fast as it crosses that top."]}}, "notes_on_the_results": {"doubts": ["Its first molecule's energy is -1.96 eV in r²SCAN+rVV10, where the separate calculation of its reactions on the clean face gave -1.52, at another site or in another pose or cell."]}}, "SiO₂": {"form": "a layer of SiC₃H₉ from SiMe₃(NMe₂), held by Si–O bonds, in place of some of the face's H (SiMe₃(NMe₂) + H* → SiC₃H₉* + C₂H₇N)", "molecules_in_the_cell": 4, "molecules_per_nm2": 2.8, "height_Å": 3.1, "bonds_to_the_face": {"Si–O": {"for_each_molecule": 1.0, "mean_Å": 1.67}}, "share_of_the_face_hidden_from_above": 0.79, "widest_opening_from_above_Å": 3.2, "widest_opening_with_one_missing_Å": 5.1, "face's_protons_left_in_the_cell": {"O–H": 2}, "energy_of_adding_the_first_eV": {"r²SCAN+rVV10": -1.06, "rev-vdW-DF2": -0.97, "optB88-vdW": -1.11, "HSE06-D3(BJ)": -1.12, "ωB97M-V": -1.06, "spread": "0.15 eV (14%)"}, "loss_by_heat": {"equation": "C₃H₉OSi* + H* → C₃H₁₀OSi", "doubts": ["Some of these results are doubtful; see the notes after them."], "top_eV": {"r²SCAN+rVV10": 1.49, "rev-vdW-DF2": 1.39, "optB88-vdW": 1.46, "HSE06-D3(BJ)": 1.59, "ωB97M-V": 1.52, "spread": "0.20 eV (13%)"}, "reaction_energy_with_the_by_product_in_the_gas_eV": {"r²SCAN+rVV10": 2.16, "rev-vdW-DF2": 1.95, "optB88-vdW": 2.21, "HSE06-D3(BJ)": 2.31, "ωB97M-V": 2.17, "spread": "0.36 eV (17%)"}, "vibrations": "calculated and estimated", "log10_rate_per_molecule_per_second": {"r²SCAN+rVV10": [-1.4, 2.0, 4.1], "rev-vdW-DF2": [-0.4, 2.7, 4.7], "optB88-vdW": [-1.5, 2.2, 4.3], "HSE06-D3(BJ)": [-2.5, 1.3, 3.5], "ωB97M-V": [-1.7, 1.8, 3.9], "spread": [2.1, 1.4, 1.2]}, "notes_on_the_results": {"doubts": ["Its top has no imaginary vibration among the atoms that were moved, so it's very flat, or needs more of the face to move.", "A path with a saddle 0.28 eV lower was passed over, for its poorer product or its other stages.", "The step C₃H₉OSi* + H* → C₃H₁₀OSi uses up a cell's 2 remaining acidic H, so by itself it can take at most 2 of its 4 molecules, and only thins the layer.", "The layer is crowded, in that its weakest molecule gains 0.4 eV less than a lone one in r²SCAN+rVV10. Any one molecule's loss can relieve that, so a fast loss may only thin the layer."]}}, "loss_by_H₂": {"equation": "C₃H₉Si* + H₂ → C₃H₁₀Si + H*", "doubts": ["Some of these results are doubtful; see the notes after them."], "top_eV": {"r²SCAN+rVV10": 2.46, "rev-vdW-DF2": 2.38, "optB88-vdW": 2.44, "HSE06-D3(BJ)": 2.45, "ωB97M-V": 2.59, "spread": "0.21 eV (9%)"}, "reaction_energy_with_the_by_product_in_the_gas_eV": {"rev-vdW-DF2": 1.13, "optB88-vdW": 1.4, "HSE06-D3(BJ)": 1.21, "ωB97M-V": 1.29}, "vibrations": "calculated", "log10_rate_per_molecule_per_second": {"rev-vdW-DF2": [-19.4, -14.2, -10.9], "optB88-vdW": [-20.0, -14.7, -11.3], "HSE06-D3(BJ)": [-14.7, -11.3], "ωB97M-V": [-21.4, -15.8, -12.2]}, "notes_on_the_results": {"doubts": ["The layer is crowded, in that its weakest molecule gains 0.4 eV less than a lone one in r²SCAN+rVV10. Any one molecule's loss can relieve that, so a fast loss may only thin the layer."]}}}}, "precursor_on_a_full_layer": {"O-covered W": {"note": "These take the layer as given, though r²SCAN+rVV10 doesn't show it to stay at 550 °C.", "cell": "1.70 nm², with 152 atoms in the slab and its layer, 2×2 k-points and a cutoff of 540 eV", "not_searched": ["No further reaction was searched, since in the learned potential the precursor reacts freely with the face itself."], "whole_molecule": "No adsorbed state in which it stays whole is given.", "fastest_reaction_by_r²SCAN+rVV10_at_400_C": {"equation": "MoCl₅ → MoCl₄* + Cl*", "sort": "a reaction in which its Mo–Cl bond parts", "lengths_at_its_top_Å": {"Mo–Cl, parting": 3.21}, "top_eV": {"r²SCAN+rVV10": -1.62, "rev-vdW-DF2": -0.98, "optB88-vdW": -1.14, "spread": "0.64 eV (40%)"}, "reaction_energy_eV": {"r²SCAN+rVV10": -2.57, "rev-vdW-DF2": -2.2, "optB88-vdW": -2.21, "spread": "0.37 eV (14%)"}, "vibrations": "from the clean face and estimated"}, "log10_rate_of_the_fastest_reaction_per_site_per_second": {"r²SCAN+rVV10": [4.1, 4.0, 1.3], "rev-vdW-DF2": [4.1, 1.8, -1.0], "optB88-vdW": [4.1, 2.0, -0.9], "spread": [0.0, 2.2, 2.3]}, "other_reactions": [{"equation": "MoCl₅ → its products* (Mo–Cl parted)", "doubts": ["Some of these results are doubtful; see the notes after them."], "r²SCAN+rVV10": {"reaction_energy_eV": -2.41}, "notes_on_the_results": {"doubts": ["No barrier was found.", "At 400 °C its product mostly falls back.", "That nothing hinders its way from the gas is the learned potential's finding alone."]}}], "notes_on_the_results": {"doubts": ["No sound bound state of the whole precursor was found, but a pose reacted as DFT relaxed it."]}}, "SiO₂": {"note": "These take the layer as given, though r²SCAN+rVV10 doesn't show it to stay at 400 or 550 °C.", "cell": "1.45 nm², with 149 atoms in the slab and its layer, 1×1 k-points and a cutoff of 540 eV", "not_searched": ["The clean face's reaction MoCl₅ → MoCl₄* + Cl* wasn't searched here."], "whole_molecule": {"held_by": "no bond or hydrogen bond, going by distances", "shortest_distances_Å": {"its Cl to an inhibitor's H": 2.87}, "height_of_its_Mo_above_the_undisturbed_layer's_highest_heavy_atom_Å": 1.3, "bader_charge_of_the_bound_molecule_e": -0.01, "binding_energy_eV": {"r²SCAN+rVV10": -0.56, "rev-vdW-DF2": -0.51, "optB88-vdW": -0.76, "HSE06-D3(BJ)": -0.73, "spread": "0.25 eV (45%)"}, "vibrations": "estimated", "desorption": {"log10_rate_constant_per_second": {"r²SCAN+rVV10": [12.5, "at once", "at once"], "rev-vdW-DF2": [13.0, "at once", "at once"], "optB88-vdW": [10.6, 12.0, 12.8], "HSE06-D3(BJ)": [10.9, 12.2, 12.9], "spread": [2.4, null, null]}}}, "fastest_reaction_by_r²SCAN+rVV10_at_400_C": {"equation": "O–[C₃H₉Si]* + MoCl₅ → O–MoCl₄* + [C₃H₉Si]Cl, where the inhibitor's group is in square brackets", "sort": "an attack across the Si–O bond that anchors the inhibitor", "lengths_at_its_top_Å": {"Si–O, parting": 2.84, "Si–Cl, forming": 3.61, "Mo–O, forming": 1.97}, "barrier_eV": {"r²SCAN+rVV10": 1.67, "rev-vdW-DF2": 1.73, "optB88-vdW": 1.61, "HSE06-D3(BJ)": 1.74, "spread": "0.13 eV (8%)"}, "top_eV": {"r²SCAN+rVV10": 1.11, "rev-vdW-DF2": 1.22, "optB88-vdW": 0.86, "HSE06-D3(BJ)": 1.01, "spread": "0.36 eV (32%)"}, "reaction_energy_with_the_by_product_in_the_gas_eV": {"r²SCAN+rVV10": 0.11, "rev-vdW-DF2": 0.23, "optB88-vdW": 0.24, "HSE06-D3(BJ)": 0.0, "spread": "0.24 eV (218%)"}, "desorption_barrier_of_the_by_product_eV": {"r²SCAN+rVV10": 0.28, "rev-vdW-DF2": 0.19, "optB88-vdW": 0.57, "HSE06-D3(BJ)": 0.31, "spread": "0.38 eV (136%)"}, "vibrations": "estimated", "log10_prefactor_per_second_at_400_C": 12.2}, "log10_rate_of_the_fastest_reaction_per_site_per_second": {"r²SCAN+rVV10": [-12.0, -9.5, -7.8], "rev-vdW-DF2": [-13.1, -10.3, -8.5], "optB88-vdW": [-9.6, -7.6, -6.3], "HSE06-D3(BJ)": [-11.1, -8.7, -7.2], "spread": [3.5, 2.7, 2.2]}, "other_reactions": [{"equation": "O–H* + MoCl₅ → O–MoCl₄* + HCl", "doubts": ["Some of these results are doubtful; see the notes after them."], "r²SCAN+rVV10": {"top_eV": 1.68, "reaction_energy_with_the_by_product_in_the_gas_eV": 0.57}, "notes_on_the_results": {"doubts": ["Its saddle wasn't followed down to the reactants and the products."]}}]}}, "precursor_on_a_layer_with_one_molecule_missing": {"O-covered W": {"note": "These take the layer as given, though r²SCAN+rVV10 doesn't show it to stay at 550 °C.", "cell": "1.70 nm², with 130 atoms in the slab and its layer, 2×2 k-points and a cutoff of 540 eV", "not_searched": ["No further reaction was searched, since in the learned potential the precursor reacts freely with the face itself."], "whole_molecule": {"held_by": "bonding of its Mo to the face's W and bonding of its Cl to the face's W", "shortest_distances_Å": {"its Cl to the face's W": 2.48, "its Mo to the face's W": 2.66}, "height_of_its_Mo_above_the_undisturbed_layer's_highest_heavy_atom_Å": -1.4, "bader_charge_of_the_bound_molecule_e": -1.42, "binding_energy_eV": {"r²SCAN+rVV10": -3.75, "rev-vdW-DF2": -3.11, "optB88-vdW": -3.05, "spread": "0.70 eV (19%)"}, "vibrations": "estimated", "desorption": {"log10_prefactor_per_second_at_400_C": 17.6, "log10_rate_constant_per_second": {"r²SCAN+rVV10": [-17.2, -9.4, -4.5], "rev-vdW-DF2": [-11.0, -4.6, -0.5], "optB88-vdW": [-10.5, -4.2, -0.2], "spread": [6.7, 5.2, 4.3]}}}, "fastest_reaction_by_r²SCAN+rVV10_at_400_C": {"equation": "MoCl₅ → its products* (Mo–Cl parted)", "doubts": ["Some of these results are doubtful; see the notes after them."], "sort": "the reaction of a pose as DFT relaxed it", "reaction_energy_eV": {"r²SCAN+rVV10": -4.07, "rev-vdW-DF2": -3.27, "optB88-vdW": -3.4, "spread": "0.80 eV (20%)"}, "vibrations": "estimated", "notes_on_the_results": {"doubts": ["No barrier was found on the path to its product, so its rate is an upper limit.", "That nothing hinders its way from the gas is the learned potential's finding alone."]}}, "log10_rate_of_the_fastest_reaction_per_site_per_second": {"r²SCAN+rVV10": [4.1, 4.1, 4.0], "rev-vdW-DF2": [4.1, 4.1, 4.0], "optB88-vdW": [4.1, 4.1, 4.0], "spread": [0.0, 0.0, 0.0]}, "other_reactions": [{"doubts": ["Some of these results are doubtful; see the notes after them."], "r²SCAN+rVV10": {"top_eV": -3.27, "reaction_energy_eV": -4.16}, "notes_on_the_results": {"doubts": ["Its top is a constrained structure, and no saddle.", "At 400 °C its product mostly falls back.", "Its top is a structure with its reacting bonds held near the proposed lengths, since DFT's own scan from there met no smooth crest (a tenth of such scans rose by over 0.2 eV and then fell).", "Other bonds changed too, or an inhibitor was pushed up, and the energies include that."]}}]}, "SiO₂": {"note": "These take the layer as given, though r²SCAN+rVV10 doesn't show it to stay at 400 or 550 °C.", "cell": "1.45 nm², with 137 atoms in the slab and its layer, 1×1 k-points and a cutoff of 540 eV", "not_searched": ["The clean face's reaction MoCl₅ → MoCl₄* + Cl* wasn't searched here."], "whole_molecule": {"held_by": "no bond or hydrogen bond, going by distances", "shortest_distances_Å": {"its Cl to the face's Si": 3.53}, "height_of_its_Mo_above_the_undisturbed_layer's_highest_heavy_atom_Å": 0.4, "bader_charge_of_the_bound_molecule_e": 0.0, "binding_energy_eV": {"r²SCAN+rVV10": -0.66, "rev-vdW-DF2": -0.58, "optB88-vdW": -0.86, "HSE06-D3(BJ)": -0.81, "spread": "0.28 eV (42%)"}, "vibrations": "estimated", "desorption": {"log10_prefactor_per_second_at_400_C": 16.5, "log10_rate_constant_per_second": {"r²SCAN+rVV10": [11.6, 12.7, "at once"], "rev-vdW-DF2": [12.4, "at once", "at once"], "optB88-vdW": [9.6, 11.2, 12.2], "HSE06-D3(BJ)": [10.1, 11.6, 12.5], "spread": [2.8, null, null]}}}, "fastest_reaction_by_r²SCAN+rVV10_at_400_C": {"equation": "O–H* + MoCl₅ → O–MoCl₄* + HCl", "sort": "exchange of its Cl with the face's O–H", "lengths_at_its_top_Å": {"O–H, parting": 1.31, "H–Cl, forming": 1.47, "Mo–O, forming": 1.99}, "barrier_eV": {"r²SCAN+rVV10": 0.84, "rev-vdW-DF2": 0.98, "optB88-vdW": 0.98, "HSE06-D3(BJ)": 1.0, "spread": "0.16 eV (19%)"}, "top_eV": {"r²SCAN+rVV10": 0.18, "rev-vdW-DF2": 0.41, "optB88-vdW": 0.12, "HSE06-D3(BJ)": 0.19, "spread": "0.29 eV (161%)"}, "reaction_energy_with_the_by_product_in_the_gas_eV": {"r²SCAN+rVV10": 0.12, "rev-vdW-DF2": 0.32, "optB88-vdW": 0.11, "HSE06-D3(BJ)": 0.03, "spread": "0.29 eV (242%)"}, "vibrations": "calculated and from the clean face and estimated", "log10_prefactor_per_second_at_400_C": 12.1, "notes_on_the_results": {"doubts": ["In DFT its products didn't keep the equation's bonds while they lay together on the surface, so only their energy apart is given."]}}, "log10_rate_of_the_fastest_reaction_per_site_per_second": {"r²SCAN+rVV10": [-2.1, -1.8, -1.5], "rev-vdW-DF2": [-4.3, -3.5, -3.0], "optB88-vdW": [-1.5, -1.3, -1.2], "HSE06-D3(BJ)": [-2.2, -1.9, -1.6], "spread": [2.8, 2.2, 1.8]}, "other_reactions": [{"equation": "O–[C₃H₉Si]* + MoCl₅ → O–MoCl₄* + [C₃H₉Si]Cl, where the inhibitor's group is in square brackets", "doubts": ["Some of these results are doubtful; see the notes after them."], "r²SCAN+rVV10": {"top_eV": 1.19, "reaction_energy_with_the_by_product_in_the_gas_eV": -0.05}, "notes_on_the_results": {"doubts": ["Its saddle wasn't followed down to the reactants and the products."]}}]}}, "comparison": {"about": "These are calculated steps on ideal slabs, and no forecast of whether or where a film grows, even where the methods agree. A rule that we built on such steps called 22 of 50 published cases of selective deposition rightly (44%), where always saying “no selectivity” gets 25. What follows comes from the same states as the rates above. The precursor's uptake is how often an empty site gains it for at least a second. Where the bound molecule stays that long, every collision is assumed to count, less any that a calculated saddle before that state turns back. Otherwise it's the collisions times the chance of its likeliest reaction that leaves its central atom there. It has a range where a product can fall back or carry that atom off, or where the whole molecule, if it ignored its neighbours, would fill most sites but leaves within a second, as the further step that uses that state up takes a second or no time. Where r²SCAN+rVV10 has a by-product leave within that second, its calculated exit is the further step, and gives no range. By our own criterion the inhibitor stays where a lone molecule takes the layer's form within 100 s at 100 Pa, and then can't return to the gas within a second. A form that loses an H to a metal, or an acidic one to a bare metallic nitride's N or a metal's adsorbed O (whose hop to the metal is assumed), stays instead unless it's over 0.2 eV uphill in free energy, with that H adsorbed or gone as H₂ at 0.1 Pa, and always where we lack the H's energy. The layer is then taken to be complete, unless heat removes one of its molecules, or takes one over the top of a scission on a metal (other than a β hydrogen's), within a second, which may only thin it, and the precursor then has no rate. Nor has it where a form that wouldn't last crosses such a top, or loses one of two fragments other than H, sooner than it returns to the gas. Otherwise, where no form stays the surface is taken to be clean, though a few molecules may still break there, and where only another form does, whose layer wasn't calculated, the precursor has no rate. A layer is full by our own cut-off on what a further molecule gains, and a missing molecule's site is as it was before the inhibitor came. Further bonds, cross-links and reactions of a molecule's leftover ligands are left out, and only a few sorts of loss were searched. A form that has given off a by-product is assumed not to return, though on a hydroxylated oxide it might, by taking a neighbouring OH's proton.", "the_inhibitor's_fate": {"O-covered W": {"note": "These leave out a possible way of decomposing, which wasn't searched.", "r²SCAN+rVV10": ["stays", "stays", "thins or decomposes"], "rev-vdW-DF2": ["reacts too slowly to stay", "reacts too slowly to stay", "doesn't stay by the paths that were found"], "optB88-vdW": ["stays", "has no known fate (its layer's energies and a lone molecule's disagree)", "has no known fate (its layer's energies and a lone molecule's disagree)"]}, "SiO₂": {"r²SCAN+rVV10": ["stays", "is thinned by heat", "is thinned by heat"], "rev-vdW-DF2": ["stays", "is thinned by heat", "is thinned by heat"], "optB88-vdW": ["stays", "is thinned by heat", "is thinned by heat"], "HSE06-D3(BJ)": ["stays", "is thinned by heat", "is thinned by heat"], "ωB97M-V": ["stays", "is thinned by heat", "is thinned by heat"]}}, "log10_of_the_precursor's_uptake_on_O-covered W_over_that_on_SiO₂": {"without the inhibitor": {"r²SCAN+rVV10": [1.0, 1.8, 2.2], "rev-vdW-DF2": [2.0, 2.5, 2.8], "optB88-vdW": [0.0, 0.4, 1.0], "spread": [2.0, 2.1, 1.8]}}, "at_400_C": {"the inhibitor": "By r²SCAN+rVV10, on O-covered W the inhibitor stays, and on SiO₂ it is thinned by heat. On O-covered W heat breaks up a better-held molecule of the layer in very roughly 10^1 s (C₃H₉Si* → CH₃* + C₂H₆Si*, +0.6 eV), though its fragments may rejoin. What that leaves can differ from the calculated gap. On O-covered W the layer may decompose far sooner than calculated, by a scission that wasn't searched. On O-covered W no rate is given for the layer's loss by H₂. On SiO₂ the inhibitor's own barrier is rough, as its top is no saddle. On SiO₂ heat removes a better-held molecule of the layer in very roughly 10^-2 s (C₃H₉OSi* + H* → C₃H₁₀OSi, +2.2 eV), but that uses up the acidic H, and so only thins it. What that leaves can differ from the calculated gap. By rev-vdW-DF2, on O-covered W it reacts too slowly to stay. By optB88-vdW, on O-covered W it has no known fate (its layer's energies and a lone molecule's disagree).", "without the inhibitor": "By r²SCAN+rVV10, on O-covered W the precursor binds by 2.4 eV and stays, and is assumed to be taken up at every collision, which is an upper limit, as any barrier on its way in is left out. On SiO₂ the precursor is taken up by reacting (O–H* + MoCl₅ → O–MoCl₄* + HCl), at about 10^2 s⁻¹. On SiO₂ that reaction may have an easier way than the one that is given, so the rate may be too low. Its calculated uptake is at least tenfold faster on O-covered W by r²SCAN+rVV10 and rev-vdW-DF2, but within tenfold on the two by optB88-vdW. It's over 1 s⁻¹ on both by all 3 methods."}}}